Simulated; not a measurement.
{"material": "amorphous Ti₀.₆Si₀.₄O₂ on GaN", "family": "amorphous insulators on GaN and silicon carbide", "design": {"channel": "GaN", "host": "Ti", "guest": "Si", "share": 0.4, "nitrogen": 0}, "what": "one periodic stack of amorphous Ti₀.₆Si₀.₄O₂ and GaN(0001), with two interfaces", "formula": "Ga120Ti23H18N120O85Si15", "method": "Quenched from the melt with the learned potential PET-MAD, and partly relaxed in r²SCAN with the channel's inner planes held. The barriers use this stack's line-up, HSE06 edges for the channel, and dielectric-dependent PBE0 edges for the vibrating glass. The channel is two mirrored halves, whose backs are capped with hydrogen and face each other across a gap.", "check_against_measurements": {"summary": "Barriers for holes were compared with 18 photoemission values from three groups, mostly of simple oxides on GaN. A change of insulator within one group's values was 0.63 eV off, against 1.03 eV for predicting no change, but among the metal oxides alone it was hardly better than predicting no change. Barriers for electrons failed the same check (1.6 eV off, no better than no change), and oxynitrides, the interface's own dipole and the other properties are unchecked.", "properties": {"barrier for holes": {"bar": "missed, with an error in a change of 0.63 eV, where 0.5 was allowed and predicting no change gives 1.03", "least_change_taken_as_resolved": "0.65 eV"}}, "failed": {"barrier for electrons": "an error in a change of 1.63 eV, against a bar of 0.50 and 1.60 for predicting no change"}}, "known_limit": "Against 12 measured cases on GaN and SiC, ten of this method's conduction edges were within about 0.8 eV, as often high as low. MgO's was about 3 eV too low, and that of an oxide of Al and Ti 1.5 eV too high. So a change in the barrier for electrons between insulators was no better than predicting none.", "caveats": ["By our own rule, a cell is partly crystallised if its cations' strongest Bragg peak is over half a perfect crystal's. Glassy ones have 0.15 to 0.4 of it, and some lie between.", "The hybrid's gaps of these glasses can miss those of real films by about 2 eV either way. Silica's is 9.9 eV against a measured 8.9 (Afanas'ev and Stesmans, 2000), and MgO's barriers on GaN are 2.3 eV for holes and 0.1 for electrons, against a measured 1.2 and 2.8 (Supardan and colleagues, 2019)."], "against_photoemission": "This very pair wasn't compared. In the check's TiO₂ on GaN, the insulator's conduction edge over the channel's valence edge is 0.53 eV above one group's measured value, and the barrier for holes is 0.34 eV above one group's measured value. This design may miss by another amount.", "quench_ps": 13.8, "partly_crystallised": false, "strongest_bragg_peak_of_the_cations": 0.276, "barriers_ev": {"electrons": 1.795, "holes": 1.17}, "r2scan_gap_at_one_k_point_ev": 1.778, "largest_force_left_ev_angstrom": 0.119, "structure_from_learned_potential": {"lattice_angstrom": [[9.567, 5.524, 0.0], [-9.567, 5.524, 0.0], [0.0, 0.0, 47.196]], "sites_fractional": [["Ga", 1.0, 0.5019, 0.5945], ["Ga", 0.1679, 0.8396, 0.5933], ["Ga", 0.9952, 0.0017, 0.596], ["Ga", 0.1647, 0.3347, 0.5949], ["Ga", 0.3357, 0.6704, 0.5957], ["Ga", 0.3277, 0.1685, 0.5929], ["Ga", 0.4977, 0.5021, 0.5953], ["Ga", 0.6658, 0.8373, 0.5921], ["Ga", 0.4994, 0.0045, 0.5973], ["Ga", 0.6609, 0.3379, 0.5943], ["Ga", 0.8369, 0.6682, 0.5925], ["Ga", 0.8341, 0.1719, 0.5931], ["N", 0.1675, 0.6688, 0.5819], ["N", 0.3372, 0.0055, 0.581], ["N", 0.1592, 0.1672, 0.5802], ["N", 0.3317, 0.5018, 0.5815], ["N", 0.4974, 0.8384, 0.5808], ["N", 0.4938, 0.3361, 0.5801], ["N", 0.6677, 0.6685, 0.5811], ["N", 0.8323, 0.0036, 0.5801], ["N", 0.6639, 0.1712, 0.5818], ["N", 0.8333, 0.4989, 0.5802], ["N", 0.9997, 0.8382, 0.5805], ["N", 0.0007, 0.3382, 0.5808], ["Ga", 0.1671, 0.6667, 0.54], ["Ga", 0.335, 0.0011, 0.5396], ["Ga", 0.165, 0.1665, 0.5395], ["Ga", 0.3332, 0.5, 0.54], ["Ga", 0.499, 0.8344, 0.5397], ["Ga", 0.4991, 0.3338, 0.5393], ["Ga", 0.6664, 0.6663, 0.5394], ["Ga", 0.8342, 0.0006, 0.5392], ["Ga", 0.6655, 0.1667, 0.5401], ["Ga", 0.8334, 0.4991, 0.5392], ["Ga", 0.0002, 0.8348, 0.5394], ["Ga", 0.0005, 0.3342, 0.5394], ["N", 0.0, 0.5, 0.5259], ["N", 0.1667, 0.8333, 0.5259], ["N", 0.0, 0.0, 0.5259], ["N", 0.1667, 0.3333, 0.5259], ["N", 0.3333, 0.6667, 0.5259], ["N", 0.3333, 0.1667, 0.5259], ["N", 0.5, 0.5, 0.5259], ["N", 0.6667, 0.8333, 0.5259], ["N", 0.5, 0.0, 0.5259], ["N", 0.6667, 0.3333, 0.5259], ["N", 0.8333, 0.6667, 0.5259], ["N", 0.8333, 0.1667, 0.5259], ["Ga", 0.0, 0.5, 0.4844], ["Ga", 0.1667, 0.8333, 0.4844], ["Ga", 0.0, 0.0, 0.4844], ["Ga", 0.1667, 0.3333, 0.4844], ["Ga", 0.3333, 0.6667, 0.4844], ["Ga", 0.3333, 0.1667, 0.4844], ["Ga", 0.5, 0.5, 0.4844], ["Ga", 0.6667, 0.8333, 0.4844], ["Ga", 0.5, 0.0, 0.4844], ["Ga", 0.6667, 0.3333, 0.4844], ["Ga", 0.8333, 0.6667, 0.4844], ["Ga", 0.8333, 0.1667, 0.4844], ["N", 0.1667, 0.6667, 0.4709], ["N", 0.3333, 1.0, 0.4709], ["N", 0.1667, 0.1667, 0.4709], ["N", 0.3333, 0.5, 0.4709], ["N", 0.5, 0.8333, 0.4709], ["N", 0.5, 0.3333, 0.4709], ["N", 0.6667, 0.6667, 0.4709], ["N", 0.8333, 1.0, 0.4709], ["N", 0.6667, 0.1667, 0.4709], ["N", 0.8333, 0.5, 0.4709], ["N", 0.0, 0.8333, 0.4709], ["N", 1.0, 0.3333, 0.4709], ["Ga", 0.1667, 0.6667, 0.4294], ["Ga", 0.3333, 1.0, 0.4294], ["Ga", 0.1667, 0.1667, 0.4294], ["Ga", 0.3333, 0.5, 0.4294], ["Ga", 0.5, 0.8333, 0.4294], ["Ga", 0.5, 0.3333, 0.4294], ["Ga", 0.6667, 0.6667, 0.4294], ["Ga", 0.8333, 1.0, 0.4294], ["Ga", 0.6667, 0.1667, 0.4294], ["Ga", 0.8333, 0.5, 0.4294], ["Ga", 0.0, 0.8333, 0.4294], ["Ga", 1.0, 0.3333, 0.4294], ["N", 0.0, 0.5, 0.4158], ["N", 0.1667, 0.8333, 0.4158], ["N", 0.0, 0.0, 0.4158], ["N", 0.1667, 0.3333, 0.4158], ["N", 0.3333, 0.6667, 0.4158], ["N", 0.3333, 0.1667, 0.4158], ["N", 0.5, 0.5, 0.4158], ["N", 0.6667, 0.8333, 0.4158], ["N", 0.5, 0.0, 0.4158], ["N", 0.6667, 0.3333, 0.4158], ["N", 0.8333, 0.6667, 0.4158], ["N", 0.8333, 0.1667, 0.4158], ["Ga", 0.0, 0.5, 0.3744], ["Ga", 0.1667, 0.8333, 0.3744], ["Ga", 0.0, 0.0, 0.3744], ["Ga", 0.1667, 0.3333, 0.3744], ["Ga", 0.3333, 0.6667, 0.3744], ["Ga", 0.3333, 0.1667, 0.3744], ["Ga", 0.5, 0.5, 0.3744], ["Ga", 0.6667, 0.8333, 0.3744], ["Ga", 0.5, 0.0, 0.3744], ["Ga", 0.6667, 0.3333, 0.3744], ["Ga", 0.8333, 0.6667, 0.3744], ["Ga", 0.8333, 0.1667, 0.3744], ["N", 0.1667, 0.6667, 0.3608], ["N", 0.3333, 1.0, 0.3608], ["N", 0.1667, 0.1667, 0.3608], ["N", 0.3333, 0.5, 0.3608], ["N", 0.5, 0.8333, 0.3608], ["N", 0.5, 0.3333, 0.3608], ["N", 0.6667, 0.6667, 0.3608], ["N", 0.8333, 1.0, 0.3608], ["N", 0.6667, 0.1667, 0.3608], ["N", 0.8333, 0.5, 0.3608], ["N", 0.0, 0.8333, 0.3608], ["N", 1.0, 0.3333, 0.3608], ["H", 0.3333, 1.0, 0.3392], ["H", 0.1667, 0.1667, 0.3392], ["H", 0.3333, 0.5, 0.3392], ["H", 0.5, 0.8333, 0.3392], ["H", 0.6667, 0.6667, 0.3392], ["H", 0.6667, 0.1667, 0.3392], ["H", 0.8333, 0.5, 0.3392], ["H", 0.0, 0.8333, 0.3392], ["H", 1.0, 0.3333, 0.3392], ["Ga", 0.0005, 0.5002, 0.9998], ["Ga", 0.1631, 0.836, 0.0007], ["Ga", 0.9974, 0.002, 0.9994], ["Ga", 0.1623, 0.3299, 0.0014], ["Ga", 0.3304, 0.6614, 0.0003], ["Ga", 0.3286, 0.1623, 0.0013], ["Ga", 0.4997, 0.4989, 0.0012], ["Ga", 0.6677, 0.8337, 0.0019], ["Ga", 0.4993, 0.998, 0.9987], ["Ga", 0.663, 0.3307, 0.9986], ["Ga", 0.8325, 0.6666, 0.0024], ["Ga", 0.8309, 0.1663, 0.0015], ["N", 0.1656, 0.6682, 0.013], ["N", 0.3333, 0.9963, 0.0136], ["N", 0.1641, 0.1655, 0.0146], ["N", 0.3316, 0.4958, 0.0138], ["N", 0.4966, 0.8296, 0.0128], ["N", 0.4974, 0.3308, 0.0132], ["N", 0.6653, 0.6639, 0.0151], ["N", 0.8314, 0.0001, 0.0148], ["N", 0.6631, 0.1656, 0.0131], ["N", 0.8327, 0.4977, 0.0126], ["N", 0.9967, 0.8359, 0.0141], ["N", 0.9992, 0.3366, 0.0142], ["Ga", 0.1665, 0.6669, 0.0548], ["Ga", 0.3338, 0.9994, 0.0549], ["Ga", 0.1661, 0.1663, 0.0554], ["Ga", 0.3332, 0.4993, 0.0552], ["Ga", 0.4995, 0.8332, 0.0547], ["Ga", 0.4999, 0.333, 0.0548], ["Ga", 0.6664, 0.6663, 0.0558], ["Ga", 0.8338, 0.0001, 0.0554], ["Ga", 0.666, 0.1665, 0.0546], ["Ga", 0.8332, 0.4989, 0.0547], ["Ga", 0.9998, 0.8346, 0.0553], ["Ga", 0.0001, 0.3341, 0.0553], ["N", 0.0, 0.5, 0.0686], ["N", 0.1667, 0.8333, 0.0686], ["N", 0.0, 0.0, 0.0686], ["N", 0.1667, 0.3333, 0.0686], ["N", 0.3333, 0.6667, 0.0686], ["N", 0.3333, 0.1667, 0.0686], ["N", 0.5, 0.5, 0.0686], ["N", 0.6667, 0.8333, 0.0686], ["N", 0.5, 0.0, 0.0686], ["N", 0.6667, 0.3333, 0.0686], ["N", 0.8333, 0.6667, 0.0686], ["N", 0.8333, 0.1667, 0.0686], ["Ga", 0.0, 0.5, 0.1101], ["Ga", 0.1667, 0.8333, 0.1101], ["Ga", 0.0, 0.0, 0.1101], ["Ga", 0.1667, 0.3333, 0.1101], ["Ga", 0.3333, 0.6667, 0.1101], ["Ga", 0.3333, 0.1667, 0.1101], ["Ga", 0.5, 0.5, 0.1101], ["Ga", 0.6667, 0.8333, 0.1101], ["Ga", 0.5, 0.0, 0.1101], ["Ga", 0.6667, 0.3333, 0.1101], ["Ga", 0.8333, 0.6667, 0.1101], ["Ga", 0.8333, 0.1667, 0.1101], ["N", 0.1667, 0.6667, 0.1236], ["N", 0.3333, 1.0, 0.1236], ["N", 0.1667, 0.1667, 0.1236], ["N", 0.3333, 0.5, 0.1236], ["N", 0.5, 0.8333, 0.1236], ["N", 0.5, 0.3333, 0.1236], ["N", 0.6667, 0.6667, 0.1236], ["N", 0.8333, 1.0, 0.1236], ["N", 0.6667, 0.1667, 0.1236], ["N", 0.8333, 0.5, 0.1236], ["N", 0.0, 0.8333, 0.1236], ["N", 1.0, 0.3333, 0.1236], ["Ga", 0.1667, 0.6667, 0.1651], ["Ga", 0.3333, 1.0, 0.1651], ["Ga", 0.1667, 0.1667, 0.1651], ["Ga", 0.3333, 0.5, 0.1651], ["Ga", 0.5, 0.8333, 0.1651], ["Ga", 0.5, 0.3333, 0.1651], ["Ga", 0.6667, 0.6667, 0.1651], ["Ga", 0.8333, 1.0, 0.1651], ["Ga", 0.6667, 0.1667, 0.1651], ["Ga", 0.8333, 0.5, 0.1651], ["Ga", 0.0, 0.8333, 0.1651], ["Ga", 1.0, 0.3333, 0.1651], ["N", 0.0, 0.5, 0.1787], ["N", 0.1667, 0.8333, 0.1787], ["N", 0.0, 0.0, 0.1787], ["N", 0.1667, 0.3333, 0.1787], ["N", 0.3333, 0.6667, 0.1787], ["N", 0.3333, 0.1667, 0.1787], ["N", 0.5, 0.5, 0.1787], ["N", 0.6667, 0.8333, 0.1787], ["N", 0.5, 0.0, 0.1787], ["N", 0.6667, 0.3333, 0.1787], ["N", 0.8333, 0.6667, 0.1787], ["N", 0.8333, 0.1667, 0.1787], ["Ga", 0.0, 0.5, 0.2201], ["Ga", 0.1667, 0.8333, 0.2201], ["Ga", 0.0, 0.0, 0.2201], ["Ga", 0.1667, 0.3333, 0.2201], ["Ga", 0.3333, 0.6667, 0.2201], ["Ga", 0.3333, 0.1667, 0.2201], ["Ga", 0.5, 0.5, 0.2201], ["Ga", 0.6667, 0.8333, 0.2201], ["Ga", 0.5, 0.0, 0.2201], ["Ga", 0.6667, 0.3333, 0.2201], ["Ga", 0.8333, 0.6667, 0.2201], ["Ga", 0.8333, 0.1667, 0.2201], ["N", 0.1667, 0.6667, 0.2337], ["N", 0.3333, 1.0, 0.2337], ["N", 0.1667, 0.1667, 0.2337], ["N", 0.3333, 0.5, 0.2337], ["N", 0.5, 0.8333, 0.2337], ["N", 0.5, 0.3333, 0.2337], ["N", 0.6667, 0.6667, 0.2337], ["N", 0.8333, 1.0, 0.2337], ["N", 0.6667, 0.1667, 0.2337], ["N", 0.8333, 0.5, 0.2337], ["N", 0.0, 0.8333, 0.2337], ["N", 1.0, 0.3333, 0.2337], ["H", 0.3333, 1.0, 0.2553], ["H", 0.1667, 0.1667, 0.2553], ["H", 0.3333, 0.5, 0.2553], ["H", 0.5, 0.8333, 0.2553], ["H", 0.6667, 0.6667, 0.2553], ["H", 0.6667, 0.1667, 0.2553], ["H", 0.8333, 0.5, 0.2553], ["H", 0.0, 0.8333, 0.2553], ["H", 1.0, 0.3333, 0.2553], ["O", 0.6797, 0.4452, 0.9095], ["O", 0.5165, 0.538, 0.6346], ["Ti", 0.5785, 0.7711, 0.8933], ["O", 0.4228, 0.0728, 0.7665], ["O", 0.2973, 0.8739, 0.6796], ["Ti", 0.7919, 0.0291, 0.7632], ["Ti", 0.5917, 0.4672, 0.834], ["O", 0.1357, 0.3104, 0.9617], ["O", 0.5489, 0.499, 0.7512], ["O", 0.1995, 0.5123, 0.6856], ["Ti", 0.2539, 0.9753, 0.7829], ["O", 0.6879, 0.1297, 0.6818], ["O", 0.5418, 0.8627, 0.6776], ["O", 0.7207, 0.4101, 0.8378], ["Ti", 0.1623, 0.162, 0.6539], ["Ti", 0.2805, 0.1187, 0.927], ["Si", 0.2701, 0.2571, 0.8098], ["Si", 0.9374, 0.5919, 0.6519], ["O", 0.9593, 0.1578, 0.9162], ["O", 0.9816, 0.0063, 0.6351], ["O", 0.0032, 0.5048, 0.636], ["O", 0.4715, 0.7774, 0.9198], ["O", 0.1348, 0.2597, 0.8226], ["O", 0.4495, 0.4919, 0.9059], ["O", 0.4516, 0.7469, 0.8681], ["O", 0.8024, 0.4611, 0.7853], ["Si", 0.164, 0.8653, 0.664], ["O", 0.9553, 0.0169, 0.7551], ["Ti", 0.5657, 0.0043, 0.9241], ["O", 0.6645, 0.865, 0.7419], ["O", 0.6512, 0.0715, 0.7694], ["O", 0.3501, 0.6899, 0.7292], ["Ti", 0.882, 0.8756, 0.6712], ["O", 0.9136, 0.3607, 0.6919], ["Ti", 0.063, 0.3847, 0.6641], ["O", 0.8593, 0.6485, 0.6308], ["O", 0.1083, 0.8233, 0.9627], ["O", 0.6563, 0.3399, 0.9604], ["O", 0.0366, 0.2263, 0.6809], ["O", 0.0385, 0.8369, 0.8468], ["O", 0.6589, 0.8557, 0.6311], ["Si", 0.8665, 0.0631, 0.89], ["O", 0.2031, 0.7486, 0.8617], ["Ti", 0.0126, 0.8681, 0.8828], ["Si", 0.3178, 0.5544, 0.7098], ["Si", 0.6732, 0.6713, 0.9523], ["O", 0.9888, 0.5965, 0.8268], ["O", 0.2285, 0.0956, 0.8044], ["O", 0.8913, 0.9326, 0.884], ["O", 0.8494, 0.0658, 0.801], ["Ti", 0.996, 0.6881, 0.9407], ["O", 0.1876, 0.4767, 0.917], ["O", 0.502, 0.9772, 0.7216], ["O", 0.2916, 0.4309, 0.731], ["Ti", 0.5189, 0.6995, 0.6546], ["O", 0.1183, 0.9797, 0.673], ["O", 0.1825, 0.8552, 0.6308], ["O", 0.6314, 0.3763, 0.6307], ["O", 0.815, 0.9942, 0.6795], ["Si", 0.986, 0.1658, 0.95], ["O", 0.8643, 0.1709, 0.736], ["O", 0.6407, 0.5611, 0.8036], ["O", 0.5121, 0.993, 0.9598], ["O", 0.4356, 0.1434, 0.6858], ["Ti", 0.9481, 0.2031, 0.825], ["Ti", 0.6494, 0.5064, 0.6553], ["Si", 0.8538, 0.4502, 0.8165], ["Ti", 0.3219, 0.7784, 0.8899], ["O", 0.6761, 0.1932, 0.918], ["O", 0.3744, 0.6738, 0.634], ["O", 0.8132, 0.6581, 0.9616], ["O", 0.2862, 0.1668, 0.6304], ["O", 0.4047, 0.3334, 0.8312], ["O", 0.5225, 0.5308, 0.9614], ["O", 0.1359, 0.9032, 0.754], ["Ti", 0.7492, 0.3905, 0.7072], ["O", 0.146, 0.3269, 0.6342], ["O", 0.6979, 0.9696, 0.9], ["O", 0.4155, 0.9584, 0.9002], ["O", 0.8885, 0.151, 0.8621], ["O", 0.4696, 0.6242, 0.6933], ["O", 0.2925, 0.6026, 0.9627], ["Ti", 0.8632, 0.1744, 0.6993], ["O", 0.6845, 0.8118, 0.964], ["O", 0.9055, 0.3374, 0.8185], ["O", 0.3791, 0.2547, 0.7303], ["O", 0.5736, 0.4055, 0.6904], ["Si", 0.3862, 0.3826, 0.749], ["O", 0.8032, 0.5224, 0.7308], ["Ti", 0.4758, 0.0098, 0.6793], ["O", 0.9074, 0.8411, 0.7065], ["Si", 0.6223, 0.2989, 0.9278], ["O", 0.1674, 0.9802, 0.9018], ["O", 0.8063, 0.4942, 0.6718], ["O", 0.235, 0.2531, 0.9192], ["Si", 0.1114, 0.751, 0.834], ["O", 0.1772, 0.7005, 0.9215], ["O", 0.2947, 0.121, 0.9641], ["Si", 0.5549, 0.0966, 0.7477], ["Ti", 0.7235, 0.5529, 0.7668], ["O", 0.8571, 0.1751, 0.9636], ["O", 0.6813, 0.684, 0.9175], ["O", 0.2965, 0.28, 0.6797], ["Si", 0.4159, 0.2705, 0.6968], ["O", 0.0372, 0.712, 0.6735], ["O", 0.314, 0.3355, 0.7795], ["O", 0.9449, 0.7161, 0.9068], ["O", 0.2147, 0.832, 0.8082], ["Si", 0.6103, 0.5342, 0.8986], ["Ti", 0.7011, 0.0255, 0.6504], ["Ti", 0.9636, 0.8721, 0.7437], ["O", 0.0208, 0.5312, 0.9579], ["Si", 0.17, 0.5746, 0.9405], ["O", 0.8336, 0.1742, 0.6321], ["Ti", 0.5262, 0.8163, 0.7173], ["Ti", 0.3056, 0.4232, 0.9318], ["O", 0.8402, 0.7344, 0.7669], ["O", 0.6386, 0.2452, 0.7313], ["O", 0.7169, 0.7085, 0.6658], ["O", 0.632, 0.5905, 0.8668], ["O", 0.4602, 0.2183, 0.9181], ["O", 0.5287, 0.0203, 0.6372], ["O", 0.9975, 0.0336, 0.9612]]}, "structure_after_r2scan": {"lattice_angstrom": [[9.567, 5.524, 0.0], [-9.567, 5.524, 0.0], [0.0, 0.0, 47.196]], "sites_fractional": [["Ga", 0.0021, 0.5015, 0.5946], ["Ga", 0.1706, 0.8396, 0.5933], ["Ga", 0.9974, 0.0009, 0.5962], ["Ga", 0.1666, 0.334, 0.595], ["Ga", 0.338, 0.6697, 0.5958], ["Ga", 0.33, 0.1684, 0.5927], ["Ga", 0.5003, 0.5018, 0.5953], ["Ga", 0.6679, 0.8364, 0.5921], ["Ga", 0.5017, 0.0038, 0.5974], ["Ga", 0.6633, 0.3371, 0.5943], ["Ga", 0.8387, 0.6671, 0.5925], ["Ga", 0.8361, 0.1712, 0.5929], ["N", 0.1697, 0.6686, 0.5819], ["N", 0.3397, 0.0055, 0.5809], ["N", 0.1608, 0.1666, 0.5802], ["N", 0.334, 0.5013, 0.5816], ["N", 0.4996, 0.8379, 0.581], ["N", 0.4968, 0.3362, 0.5802], ["N", 0.6699, 0.668, 0.5811], ["N", 0.8344, 0.0029, 0.5801], ["N", 0.6659, 0.1704, 0.5818], ["N", 0.8354, 0.4983, 0.5802], ["N", 0.002, 0.8375, 0.5807], ["N", 0.0028, 0.338, 0.5808], ["Ga", 0.1674, 0.6666, 0.5401], ["Ga", 0.3354, 0.0011, 0.5397], ["Ga", 0.165, 0.1665, 0.5395], ["Ga", 0.3334, 0.5, 0.5401], ["Ga", 0.4991, 0.8344, 0.5398], ["Ga", 0.4994, 0.334, 0.5394], ["Ga", 0.6667, 0.6664, 0.5395], ["Ga", 0.8344, 0.0005, 0.5393], ["Ga", 0.6655, 0.1667, 0.5401], ["Ga", 0.8337, 0.4991, 0.5392], ["Ga", 0.0005, 0.8349, 0.5395], ["Ga", 0.0009, 0.3343, 0.5395], ["N", 0.0, 0.5, 0.5259], ["N", 0.1667, 0.8333, 0.5259], ["N", 0.0, 0.0, 0.5259], ["N", 0.1667, 0.3333, 0.5259], ["N", 0.3333, 0.6667, 0.5259], ["N", 0.3333, 0.1667, 0.5259], ["N", 0.5, 0.5, 0.5259], ["N", 0.6667, 0.8333, 0.5259], ["N", 0.5, 0.0, 0.5259], ["N", 0.6667, 0.3333, 0.5259], ["N", 0.8333, 0.6667, 0.5259], ["N", 0.8333, 0.1667, 0.5259], ["Ga", 0.0, 0.5, 0.4844], ["Ga", 0.1667, 0.8333, 0.4844], ["Ga", 0.0, 0.0, 0.4844], ["Ga", 0.1667, 0.3333, 0.4844], ["Ga", 0.3333, 0.6667, 0.4844], ["Ga", 0.3333, 0.1667, 0.4844], ["Ga", 0.5, 0.5, 0.4844], ["Ga", 0.6667, 0.8333, 0.4844], ["Ga", 0.5, 0.0, 0.4844], ["Ga", 0.6667, 0.3333, 0.4844], ["Ga", 0.8333, 0.6667, 0.4844], ["Ga", 0.8333, 0.1667, 0.4844], ["N", 0.1667, 0.6667, 0.4709], ["N", 0.3333, 1.0, 0.4709], ["N", 0.1667, 0.1667, 0.4709], ["N", 0.3333, 0.5, 0.4709], ["N", 0.5, 0.8333, 0.4709], ["N", 0.5, 0.3333, 0.4709], ["N", 0.6667, 0.6667, 0.4709], ["N", 0.8333, 1.0, 0.4709], ["N", 0.6667, 0.1667, 0.4709], ["N", 0.8333, 0.5, 0.4709], ["N", 0.0, 0.8333, 0.4709], ["N", 1.0, 0.3333, 0.4709], ["Ga", 0.1667, 0.6667, 0.4294], ["Ga", 0.3333, 1.0, 0.4294], ["Ga", 0.1667, 0.1667, 0.4294], ["Ga", 0.3333, 0.5, 0.4294], ["Ga", 0.5, 0.8333, 0.4294], ["Ga", 0.5, 0.3333, 0.4294], ["Ga", 0.6667, 0.6667, 0.4294], ["Ga", 0.8333, 1.0, 0.4294], ["Ga", 0.6667, 0.1667, 0.4294], ["Ga", 0.8333, 0.5, 0.4294], ["Ga", 0.0, 0.8333, 0.4294], ["Ga", 1.0, 0.3333, 0.4294], ["N", 0.0, 0.5, 0.4158], ["N", 0.1667, 0.8333, 0.4158], ["N", 0.0, 0.0, 0.4158], ["N", 0.1667, 0.3333, 0.4158], ["N", 0.3333, 0.6667, 0.4158], ["N", 0.3333, 0.1667, 0.4158], ["N", 0.5, 0.5, 0.4158], ["N", 0.6667, 0.8333, 0.4158], ["N", 0.5, 0.0, 0.4158], ["N", 0.6667, 0.3333, 0.4158], ["N", 0.8333, 0.6667, 0.4158], ["N", 0.8333, 0.1667, 0.4158], ["Ga", 0.0, 0.5, 0.3744], ["Ga", 0.1667, 0.8333, 0.3744], ["Ga", 0.0, 0.0, 0.3744], ["Ga", 0.1667, 0.3333, 0.3744], ["Ga", 0.3333, 0.6667, 0.3744], ["Ga", 0.3333, 0.1667, 0.3744], ["Ga", 0.5, 0.5, 0.3744], ["Ga", 0.6667, 0.8333, 0.3744], ["Ga", 0.5, 0.0, 0.3744], ["Ga", 0.6667, 0.3333, 0.3744], ["Ga", 0.8333, 0.6667, 0.3744], ["Ga", 0.8333, 0.1667, 0.3744], ["N", 0.1667, 0.6667, 0.3608], ["N", 0.3333, 1.0, 0.3608], ["N", 0.1667, 0.1667, 0.3608], ["N", 0.3333, 0.5, 0.3608], ["N", 0.5, 0.8333, 0.3608], ["N", 0.5, 0.3333, 0.3608], ["N", 0.6667, 0.6667, 0.3608], ["N", 0.8333, 1.0, 0.3608], ["N", 0.6667, 0.1667, 0.3608], ["N", 0.8333, 0.5, 0.3608], ["N", 0.0, 0.8333, 0.3608], ["N", 1.0, 0.3333, 0.3608], ["H", 0.3333, 1.0, 0.3392], ["H", 0.1667, 0.1667, 0.3392], ["H", 0.3333, 0.5, 0.3392], ["H", 0.5, 0.8333, 0.3392], ["H", 0.6667, 0.6667, 0.3392], ["H", 0.6667, 0.1667, 0.3392], ["H", 0.8333, 0.5, 0.3392], ["H", 0.0, 0.8333, 0.3392], ["H", 1.0, 0.3333, 0.3392], ["Ga", 0.0013, 0.4994, 0.9995], ["Ga", 0.1632, 0.8349, 0.0003], ["Ga", 0.9978, 0.0007, 0.9995], ["Ga", 0.163, 0.3287, 0.0011], ["Ga", 0.3308, 0.661, 0.0003], ["Ga", 0.3292, 0.1618, 0.0011], ["Ga", 0.5001, 0.4983, 0.0011], ["Ga", 0.6683, 0.8331, 0.0014], ["Ga", 0.4997, 0.9971, 0.9983], ["Ga", 0.6634, 0.3298, 0.9983], ["Ga", 0.8328, 0.6657, 0.0022], ["Ga", 0.8314, 0.1653, 0.001], ["N", 0.1657, 0.6675, 0.013], ["N", 0.3336, 0.9956, 0.0133], ["N", 0.1645, 0.1645, 0.0146], ["N", 0.3319, 0.495, 0.0138], ["N", 0.4976, 0.8292, 0.0127], ["N", 0.4984, 0.3305, 0.0131], ["N", 0.6659, 0.6634, 0.015], ["N", 0.8317, 0.9992, 0.0146], ["N", 0.6638, 0.1649, 0.0129], ["N", 0.8334, 0.497, 0.0125], ["N", 0.9971, 0.8347, 0.014], ["N", 0.9999, 0.3358, 0.0139], ["Ga", 0.1664, 0.6669, 0.0548], ["Ga", 0.3338, 0.9992, 0.0548], ["Ga", 0.1662, 0.1663, 0.0553], ["Ga", 0.3331, 0.499, 0.0551], ["Ga", 0.4997, 0.8333, 0.0546], ["Ga", 0.5, 0.3329, 0.0547], ["Ga", 0.6665, 0.6664, 0.0558], ["Ga", 0.8337, 0.0, 0.0553], ["Ga", 0.666, 0.1664, 0.0545], ["Ga", 0.8333, 0.4989, 0.0546], ["Ga", 0.9998, 0.8345, 0.0552], ["Ga", 0.0001, 0.334, 0.0552], ["N", 0.0, 0.5, 0.0686], ["N", 0.1667, 0.8333, 0.0686], ["N", 0.0, 0.0, 0.0686], ["N", 0.1667, 0.3333, 0.0686], ["N", 0.3333, 0.6667, 0.0686], ["N", 0.3333, 0.1667, 0.0686], ["N", 0.5, 0.5, 0.0686], ["N", 0.6667, 0.8333, 0.0686], ["N", 0.5, 0.0, 0.0686], ["N", 0.6667, 0.3333, 0.0686], ["N", 0.8333, 0.6667, 0.0686], ["N", 0.8333, 0.1667, 0.0686], ["Ga", 0.0, 0.5, 0.1101], ["Ga", 0.1667, 0.8333, 0.1101], ["Ga", 0.0, 0.0, 0.1101], ["Ga", 0.1667, 0.3333, 0.1101], ["Ga", 0.3333, 0.6667, 0.1101], ["Ga", 0.3333, 0.1667, 0.1101], ["Ga", 0.5, 0.5, 0.1101], ["Ga", 0.6667, 0.8333, 0.1101], ["Ga", 0.5, 0.0, 0.1101], ["Ga", 0.6667, 0.3333, 0.1101], ["Ga", 0.8333, 0.6667, 0.1101], ["Ga", 0.8333, 0.1667, 0.1101], ["N", 0.1667, 0.6667, 0.1236], ["N", 0.3333, 1.0, 0.1236], ["N", 0.1667, 0.1667, 0.1236], ["N", 0.3333, 0.5, 0.1236], ["N", 0.5, 0.8333, 0.1236], ["N", 0.5, 0.3333, 0.1236], ["N", 0.6667, 0.6667, 0.1236], ["N", 0.8333, 1.0, 0.1236], ["N", 0.6667, 0.1667, 0.1236], ["N", 0.8333, 0.5, 0.1236], ["N", 0.0, 0.8333, 0.1236], ["N", 1.0, 0.3333, 0.1236], ["Ga", 0.1667, 0.6667, 0.1651], ["Ga", 0.3333, 1.0, 0.1651], ["Ga", 0.1667, 0.1667, 0.1651], ["Ga", 0.3333, 0.5, 0.1651], ["Ga", 0.5, 0.8333, 0.1651], ["Ga", 0.5, 0.3333, 0.1651], ["Ga", 0.6667, 0.6667, 0.1651], ["Ga", 0.8333, 1.0, 0.1651], ["Ga", 0.6667, 0.1667, 0.1651], ["Ga", 0.8333, 0.5, 0.1651], ["Ga", 0.0, 0.8333, 0.1651], ["Ga", 1.0, 0.3333, 0.1651], ["N", 0.0, 0.5, 0.1787], ["N", 0.1667, 0.8333, 0.1787], ["N", 0.0, 0.0, 0.1787], ["N", 0.1667, 0.3333, 0.1787], ["N", 0.3333, 0.6667, 0.1787], ["N", 0.3333, 0.1667, 0.1787], ["N", 0.5, 0.5, 0.1787], ["N", 0.6667, 0.8333, 0.1787], ["N", 0.5, 0.0, 0.1787], ["N", 0.6667, 0.3333, 0.1787], ["N", 0.8333, 0.6667, 0.1787], ["N", 0.8333, 0.1667, 0.1787], ["Ga", 0.0, 0.5, 0.2201], ["Ga", 0.1667, 0.8333, 0.2201], ["Ga", 0.0, 0.0, 0.2201], ["Ga", 0.1667, 0.3333, 0.2201], ["Ga", 0.3333, 0.6667, 0.2201], ["Ga", 0.3333, 0.1667, 0.2201], ["Ga", 0.5, 0.5, 0.2201], ["Ga", 0.6667, 0.8333, 0.2201], ["Ga", 0.5, 0.0, 0.2201], ["Ga", 0.6667, 0.3333, 0.2201], ["Ga", 0.8333, 0.6667, 0.2201], ["Ga", 0.8333, 0.1667, 0.2201], ["N", 0.1667, 0.6667, 0.2337], ["N", 0.3333, 1.0, 0.2337], ["N", 0.1667, 0.1667, 0.2337], ["N", 0.3333, 0.5, 0.2337], ["N", 0.5, 0.8333, 0.2337], ["N", 0.5, 0.3333, 0.2337], ["N", 0.6667, 0.6667, 0.2337], ["N", 0.8333, 1.0, 0.2337], ["N", 0.6667, 0.1667, 0.2337], ["N", 0.8333, 0.5, 0.2337], ["N", 0.0, 0.8333, 0.2337], ["N", 1.0, 0.3333, 0.2337], ["H", 0.3333, 1.0, 0.2553], ["H", 0.1667, 0.1667, 0.2553], ["H", 0.3333, 0.5, 0.2553], ["H", 0.5, 0.8333, 0.2553], ["H", 0.6667, 0.6667, 0.2553], ["H", 0.6667, 0.1667, 0.2553], ["H", 0.8333, 0.5, 0.2553], ["H", 0.0, 0.8333, 0.2553], ["H", 1.0, 0.3333, 0.2553], ["O", 0.683, 0.442, 0.9091], ["O", 0.5257, 0.5381, 0.6344], ["Ti", 0.5869, 0.7726, 0.8928], ["O", 0.4312, 0.0679, 0.7667], ["O", 0.305, 0.8698, 0.6795], ["Ti", 0.8024, 0.0259, 0.7629], ["Ti", 0.5972, 0.4633, 0.8341], ["O", 0.1372, 0.3063, 0.9615], ["O", 0.5576, 0.4943, 0.7507], ["O", 0.2058, 0.5114, 0.6865], ["Ti", 0.2611, 0.97, 0.783], ["O", 0.6954, 0.1265, 0.6816], ["O", 0.5487, 0.8594, 0.6776], ["O", 0.7265, 0.4064, 0.8377], ["Ti", 0.1699, 0.1617, 0.6542], ["Ti", 0.2825, 0.1162, 0.9265], ["Si", 0.278, 0.2525, 0.8097], ["Si", 0.943, 0.5921, 0.652], ["O", 0.9625, 0.1527, 0.9161], ["O", 0.9885, 0.0019, 0.6353], ["O", 0.0084, 0.5049, 0.6359], ["O", 0.478, 0.7738, 0.9197], ["O", 0.1437, 0.2586, 0.822], ["O", 0.4505, 0.4813, 0.906], ["O", 0.4585, 0.7443, 0.868], ["O", 0.8124, 0.4608, 0.7853], ["Si", 0.1745, 0.8677, 0.6639], ["O", 0.9661, 0.0147, 0.7546], ["Ti", 0.5691, 0.003, 0.9239], ["O", 0.6768, 0.8653, 0.741], ["O", 0.6619, 0.0686, 0.7692], ["O", 0.3598, 0.6876, 0.7297], ["Ti", 0.8882, 0.8719, 0.671], ["O", 0.9202, 0.3569, 0.6911], ["Ti", 0.0705, 0.3843, 0.6645], ["O", 0.8632, 0.6458, 0.6307], ["O", 0.1104, 0.8215, 0.9623], ["O", 0.6566, 0.3369, 0.9601], ["O", 0.0441, 0.2239, 0.6806], ["O", 0.0415, 0.8296, 0.8472], ["O", 0.6644, 0.8515, 0.6311], ["Si", 0.8704, 0.059, 0.8898], ["O", 0.2105, 0.7455, 0.8618], ["Ti", 0.0134, 0.8618, 0.883], ["Si", 0.3255, 0.5519, 0.7104], ["Si", 0.6735, 0.6688, 0.9522], ["O", 0.9962, 0.59, 0.8274], ["O", 0.2344, 0.0904, 0.8043], ["O", 0.8884, 0.9232, 0.8844], ["O", 0.8595, 0.06, 0.8013], ["Ti", 0.996, 0.684, 0.9408], ["O", 0.1911, 0.4748, 0.917], ["O", 0.5102, 0.9749, 0.7217], ["O", 0.3002, 0.4281, 0.7313], ["Ti", 0.5226, 0.696, 0.6547], ["O", 0.1319, 0.9839, 0.6731], ["O", 0.1942, 0.86, 0.6307], ["O", 0.6385, 0.3736, 0.6311], ["O", 0.8213, 0.9909, 0.6794], ["Si", 0.9874, 0.1618, 0.9499], ["O", 0.8746, 0.1686, 0.7359], ["O", 0.6461, 0.5563, 0.8037], ["O", 0.5108, 0.9906, 0.9594], ["O", 0.4408, 0.1401, 0.685], ["Ti", 0.9562, 0.1993, 0.8246], ["Ti", 0.6546, 0.5027, 0.6556], ["Si", 0.8599, 0.4458, 0.8166], ["Ti", 0.328, 0.774, 0.89], ["O", 0.6792, 0.1914, 0.9177], ["O", 0.3787, 0.6709, 0.634], ["O", 0.8136, 0.656, 0.9615], ["O", 0.2932, 0.1703, 0.6301], ["O", 0.4114, 0.3265, 0.8314], ["O", 0.5233, 0.5287, 0.9614], ["O", 0.1448, 0.8984, 0.754], ["Ti", 0.7574, 0.39, 0.7076], ["O", 0.15, 0.3258, 0.6342], ["O", 0.7013, 0.9717, 0.8992], ["O", 0.4208, 0.9549, 0.8998], ["O", 0.8971, 0.1465, 0.8618], ["O", 0.4748, 0.6193, 0.6931], ["O", 0.2946, 0.6039, 0.9628], ["Ti", 0.8708, 0.1701, 0.6992], ["O", 0.6842, 0.8097, 0.9635], ["O", 0.9088, 0.3303, 0.8177], ["O", 0.3852, 0.2496, 0.7301], ["O", 0.5808, 0.4022, 0.6908], ["Si", 0.3944, 0.3781, 0.7489], ["O", 0.8139, 0.5231, 0.7308], ["Ti", 0.4833, 0.0075, 0.6792], ["O", 0.9199, 0.841, 0.7063], ["Si", 0.6239, 0.2957, 0.9274], ["O", 0.1675, 0.9735, 0.9023], ["O", 0.814, 0.4944, 0.6722], ["O", 0.2333, 0.2465, 0.918], ["Si", 0.1169, 0.7456, 0.8343], ["O", 0.1808, 0.6981, 0.9213], ["O", 0.2995, 0.1284, 0.9636], ["Si", 0.5639, 0.0935, 0.7478], ["Ti", 0.7315, 0.5505, 0.7668], ["O", 0.8577, 0.1712, 0.9632], ["O", 0.6813, 0.6794, 0.9174], ["O", 0.3062, 0.2817, 0.6796], ["Si", 0.4227, 0.2669, 0.6967], ["O", 0.0434, 0.7158, 0.6728], ["O", 0.3239, 0.3309, 0.7795], ["O", 0.9448, 0.7086, 0.9068], ["O", 0.219, 0.8256, 0.8084], ["Si", 0.6122, 0.5301, 0.8984], ["Ti", 0.7076, 0.0224, 0.6503], ["Ti", 0.972, 0.8684, 0.7436], ["O", 0.0228, 0.5286, 0.9577], ["Si", 0.1731, 0.5731, 0.9404], ["O", 0.8389, 0.1697, 0.6318], ["Ti", 0.5345, 0.8146, 0.7172], ["Ti", 0.306, 0.416, 0.9313], ["O", 0.8445, 0.7326, 0.7668], ["O", 0.6466, 0.2425, 0.7313], ["O", 0.7236, 0.7056, 0.6662], ["O", 0.6357, 0.5887, 0.8668], ["O", 0.4622, 0.2147, 0.9173], ["O", 0.5349, 0.0169, 0.6372], ["O", 0.9976, 0.0291, 0.9613]]}, "definitions": "The barrier for holes is the channel's valence edge less the insulator's, and that for electrons is the insulator's conduction edge less the channel's. By our own rule, the glass's valence edge passes over one filled level for every 20 anions, which in oxides usually puts it 0.2 to 0.7 eV under the highest, and with nitrogen can put it further. Its conduction edge passes over up to as many empty levels that are spread over fewer than ten atoms.", "run_times": ["r²SCAN and HSE06 on the channel's crystal (4 atoms): 11 s on 16 vCPUs (Intel Xeon).", "melt, quench and vibrations of the glass with PET-MAD, 6 runs (105 atoms): 3,016 to 3,149 s each on 4 vCPUs (AMD EPYC).", "r²SCAN relaxation of the glass in the DFT code, 6 runs (105 atoms): 225 to 812 s each on 16 vCPUs (AMD EPYC, Intel Xeon).", "levels of the glass in the DFT code, once with HSE06 and twice with dielectric-dependent PBE0, 6 runs (105 atoms): 251 to 456 s each on 16 vCPUs (AMD EPYC, Intel Xeon).", "melt and quench of the insulator on the channel with PET-MAD, 10 runs (291 atoms): 1,363 to 3,841 s each on 16 vCPUs (AMD EPYC).", "r²SCAN relaxation of the stack in the DFT code, 10 runs (381 atoms): 324 to 1,009 s each on 16 vCPUs (AMD EPYC, Intel Xeon)."]}